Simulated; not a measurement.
{"formula": "C19H19NS", "space_group": "P2_1", "property": "spin–orbit splittings at the band edges", "method": {"name": "r²SCAN with spin–orbit coupling", "program": "dft", "known_error": "In our tests on 11 semiconductors with no atom heavier than tellurium, r²SCAN's split-off energies were typically 5% under the measured ones (in Carrier and Wei, arXiv:cond-mat/0403409), while its gaps are usually too narrow, and its spin splittings have had only one test against measurement (Sakano et al., arXiv:1205.3005)."}, "notes": ["The bands, and so the gap, were made self-consistent with spin–orbit coupling, with no atom moved.", "Coordinates of k are in the reciprocal axes of the conventional cell.", "The remaining notes are on the crystal's structure and ground state.", "In a crystal of molecules, the gap in r²SCAN+rVV10 was typically 35 to 45% narrower than by G₀W₀ in our tests."], "values": {"r²SCAN_gap_without_the_coupling_eV": 3.09, "r²SCAN_gap_with_the_coupling_eV": 3.09, "valence_top_at": "zone-boundary point k = (0.5, 0, −0.5)", "conduction_bottom_at": "near k = (0, 0.25, 0)", "valence_spin_splitting_meV": 0, "valence_spin_splitting_coefficient_α_eV_Å": "under 0.05", "conduction_spin_splitting_meV": 0}, "structure": {"cell": {"a": 4.692, "b": 10.472, "c": 15.675, "beta": 92.24}, "sites": [["C", "2a", 0.0039, 0, 0.3053], ["C", "2a", 0.014, 0.192, 0.0407], ["C", "2a", 0.0669, 0.0277, 0.1481], ["C", "2a", 0.1436, 0.9726, 0.3917], ["C", "2a", 0.1476, 0.145, 0.1149], ["C", "2a", 0.1505, 0.4585, 0.8938], ["C", "2a", 0.1432, 0.277, 0.6019], ["C", "2a", 0.1579, 0.8508, 0.5227], ["C", "2a", 0.2029, 0.6229, 1.0008], ["C", "2a", 0.2073, 0.9801, 0.231], ["C", "2a", 0.2062, 0.9487, 0.8254], ["C", "2a", 0.2857, 0.5059, 0.9677], ["C", "2a", 0.2998, 0.8475, 0.2276], ["C", "2a", 0.3046, 0.0733, 0.8251], ["C", "2a", 0.3146, 0.8592, 0.7695], ["C", "2a", 0.3817, 0.7379, 0.23], ["C", "2a", 0.3807, 0.52, 0.2884], ["C", "2a", 0.4794, 0.3951, 0.2874], ["C", "2a", 0.4857, 0.6105, 0.2315], ["H", "2a", 0.0245, 0.7785, 0.5512], ["H", "2a", 0.0575, 0.6005, 0.6944], ["H", "2a", 0.0794, 0.283, 0.015], ["H", "2a", 0.043, 0.9217, 0.869], ["H", "2a", 0.0926, 0.2543, 0.6673], ["H", "2a", 0.128, 0.1906, 0.5635], ["H", "2a", 0.1889, 0.4438, 0.7066], ["H", "2a", 0.1474, 0.9404, 0.5579], ["H", "2a", 0.2155, 0.3675, 0.8678], ["H", "2a", 0.2192, 0.5482, 0.3323], ["H", "2a", 0.2197, 0.1427, 0.8686], ["H", "2a", 0.2378, 0.7616, 0.7707], ["H", "2a", 0.3063, 0.6602, 0.0585], ["H", "2a", 0.3175, 0.1994, 0.1467], ["H", "2a", 0.3798, 0.8191, 0.5259], ["H", "2a", 0.3618, 0.3129, 0.6007], ["H", "2a", 0.3957, 0.0397, 0.2452], ["H", "2a", 0.3951, 0.3247, 0.3305], ["H", "2a", 0.4574, 0.4522, 0.9993], ["N", "2a", 0.0582, 0.8709, 0.4345], ["S", "2a", 0.3992, 0.0723, 0.4297]], "relaxed_in": "r²SCAN+rVV10", "starting_structure": "a measured one from the Crystallography Open Database"}, "ground_state": {"method": "r²SCAN+rVV10", "program": "dft", "energy_above_hull_meV_per_atom": 197, "magnetic_order": "none"}, "notes_on_the_results": {"notes": ["Without the coupling, neither edge is a threefold level that lies clear of the other bands, so no split-off energy is given.", "Spins at the valence edge: the band's two branches lie within 1 meV of each other. Near the zone-boundary point k = (0.5, 0, −0.5) they have no splitting that is linear in k, or one with a coefficient under 0.05 eV Å. The fit gives about 0.013, which is too small to be resolved here.", "Spins at the conduction edge: the band's two branches lie within 1 meV of each other. The edge lies 0.150 Å⁻¹ from Γ, where time reversal makes them meet, and 1.5 meV lower than the band there. That is more than the splitting, so the edge has been moved by something else, and no linear coefficient describes it."]}, "run_times": {"this_property": ["r²SCAN single point, 2 runs (80 atoms): 12 s (16 k-points) and 63 s (60 k-points) on 16 vCPUs.", "r²SCAN single point with band energies, 2 runs (80 atoms, 16 k-points): 27 s (bands at 10 k-points) and 51 s (bands at 45 k-points) on 16 vCPUs (Intel Xeon).", "r²SCAN+SOC single point with band energies (80 atoms, 16 k-points, with a search for the band edges over many further k-points): 8.9 min on 16 vCPUs (Intel Xeon).", "Together these used 3.1 vCPU-hours."]}}